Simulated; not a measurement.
{"step": "NO* → N* + O*", "face": "D0₂₃-ZrAl₃(110)", "about": "Part of a network of reactions for the thermal atomic layer deposition of ZrAl3 on itself. The slab was cut from the crystal at rev-vdW-DF2's lattice (a = 4.007, c = 17.296 Å), and is 8.6 Å thick, with its lowest 57% of atoms held and Al outermost. In rev-vdW-DF2 it had the lowest surface energy of 26 endings of 5 low-index faces that aren't polar, each in its smallest cell, at chemical potentials midway between those of the film's equilibria with its two neighbouring solids. In rev-vdW-DF2's tests of this slab with Cl, CO and an adatom, a finer k-mesh than the energies' moved an energy of adsorption by up to 0.03 eV (1.9%), a wider cell (where the site was the same) by 0.01 eV (0.7%), and more held layers by 0.05 eV (3.6%), where the percentages are of those energies' mean size. The film is taken to be this form of the crystal, though it may grow in another, or be amorphous.", "method": "Plane-wave PAW DFT in our DFT code. rev-vdW-DF2 made the structures and vibrations, from starts that learned potentials proposed, and r²SCAN+rVV10, optB88-vdW and RPBE are single points on those structures. optB88-vdW is close kin to rev-vdW-DF2, so their agreement shows little, and RPBE has no dispersion, so it binds large fragments too weakly. A star marks what is adsorbed. Each fragment is alone in its cell on a clean face, where a film that grows is crowded and rough. Energies are electronic, with no zero-point energy unless they say so. The slab is Al66Zr18, with its lowest 48 atoms held, in a cell of 1.47 nm² by 22.5 Å, with a dipole correction. Its k-mesh is 2×2 shifted for structures and 3×3 shifted for energies, which are extrapolated from a Gaussian smearing of 0.2 eV. Each energy had a search for lower electronic states. rev-vdW-DF2's also tested for a magnet, and the other methods have spin only where it found one. Wavenumbers are with the slab held still, so by the reduced mass the stretch of a bond to one of its atoms is too low, by up to about half where that atom is much the lighter. Reactants and products are each at their lowest found, and apart, from runs that aren't among those timed here. Atoms count as bonded within 1.22 times the sum of their covalent radii plus 0.1 Å, and hollows of different stacking aren't told apart.", "search": "The learned potential PET-MAD began 18 scans and 40 guesses with the bonds half made, and refined the lowest, which it also tried at 24 other places. Another learned potential climbed from 32 copies of the lowest tops. DFT tried 3 of the lowest paths, and a lower one may exist. Moves between sites and conformers are taken to be faster than the step. One calculator jumped between all these structures, which is the likely cause of any warning on its trajectory's energy.", "known_errors": ["Against 15 barriers of small molecules on Ru, Rh, Ir and NiAl, derived from measurements (three are those of functionals that match molecular beams, one of them RPBE), the mean absolute error was 0.41 eV (46% of the mean size) in rev-vdW-DF2, 0.50 (55%) in r²SCAN+rVV10, 0.35 (39%) in optB88-vdW and 0.16 (18%) in RPBE. On average rev-vdW-DF2 put the 7 from the gas 0.56 eV (77%) too low, the 5 splittings on the surface 0.29 eV (31%) too low and the 3 recombinations 0.28 eV (22%) too high. In rev-vdW-DF2, 29 differences between them of over 0.2 eV (0.87 on average) were 58% off, and 86% had the right sign. So rev-vdW-DF2 missed our pass mark (0.2 eV and 25%, with differences under 50% off and 85% right in sign). RPBE met it. Trends between faces are barely tested. No measured case had a halogen, a precursor or a large ligand, or was on Mo or a silicide.", "A random 162 steps were searched again on PET-MAD alone, about three times as hard and from another seed. In rev-vdW-DF2 its top was over 0.1 eV lower (about 14% of a typical barrier) in 24, and that much higher in 11. Only 10 of the lower ones were converged saddles that lead to the products, and those were at most 0.5 eV lower.", "As a test of the program alone, VASP made r²SCAN+rVV10 single points on the same structures for 1099 steps of smaller fragments without spin. Its barriers differed from our DFT code's by a mean 0.004 eV (0.6% of their mean size), and by at most 0.03."], "outcome": "The top is a saddle that was converged on DFT's forces, with a negative curvature along its mode. DFT relaxations from its two sides gave the structures before and after it. Those could stop at 0.05 eV/Å, so either may be a shelf and no true minimum.", "top_above_the_reactants_eV": {"rev-vdW-DF2": 0.15, "r²SCAN+rVV10": 0.21, "optB88-vdW": 0.11, "RPBE": 0.15, "range": "0.10 eV, 65% of their mean size (0.10 eV without RPBE)"}, "reaction_energy_eV": {"rev-vdW-DF2": -3.43, "r²SCAN+rVV10": -3.69, "optB88-vdW": -3.57, "RPBE": -3.39, "range": "0.30 eV, 9% of their mean size (0.26 eV without RPBE)", "signs": "agree"}, "rates": {"about": "By transition-state theory, at kT/h over the highest in free energy of the top and the two sides, with no tunnelling, diffusion or count of equivalent paths. Where two fragments meet, a constant is per site, and is to be multiplied by both coverages. The adsorbate's atoms vibrate harmonically on a rigid slab, with imaginary modes and those under 50 cm⁻¹ raised to that, which understates the entropy of what is loosely bound.", "°C": [200, 300, 400], "forward": {"rev-vdW-DF2_zero_point_change_to_the_top_eV": -0.05, "rev-vdW-DF2_prefactor_over_the_top_at_300_°C_per_s": "1.1e+13", "log10_rate_constant_per_s": {"rev-vdW-DF2": [11.9, 12.1, 12.3], "r²SCAN+rVV10": [11.2, 11.6, 11.8], "optB88-vdW": [12.2, 12.4, 12.6], "RPBE": [11.8, 12.1, 12.3], "range": [1.0, 0.8, 0.8], "range_without_RPBE": [1.0, 0.8, 0.8]}}, "backward": {"rev-vdW-DF2_zero_point_change_to_the_top_eV": -0.04, "rev-vdW-DF2_prefactor_over_the_top_at_300_°C_per_s": "6.1e+12", "log10_rate_constant_per_s": {"rev-vdW-DF2": [-24.9, -18.3, -13.7], "r²SCAN+rVV10": [-28.5, -21.2, -16.1], "optB88-vdW": [-26.2, -19.3, -14.5], "RPBE": [-24.6, -18.0, -13.4], "range": [3.9, 3.2, 2.7], "range_without_RPBE": [3.6, 2.9, 2.4]}}}, "in_rev-vdW-DF2": {"apart": {"NO*": "N to 2 Al and 1 Zr; O to 1 Al and 1 Zr", "N*": "N to 2 Al and 2 Zr", "O*": "O to 2 Al and 1 Zr"}, "along_the_path": {"before": {"eV_against_the_top_on_the_structures_mesh": -0.14, "parting_N1–O2_Å": 1.47, "bonded": "N to 2 Al and 1 Zr; O to 1 Al and 1 Zr"}, "top": {"eV_against_the_top_on_the_structures_mesh": 0.0, "parting_N1–O2_Å": 1.72, "bonded": "N to 2 Al and 1 Zr; O to 1 Al and 1 Zr"}, "after": {"eV_against_the_top_on_the_structures_mesh": -3.41, "parting_N1–O2_Å": 3.1, "bonded": "N to 3 Al and 1 Zr; O to 2 Al and 1 Zr"}}, "at_the_top": {"bonds_to_the_slab_Å": {"N1–Al(s)": [1.87, 1.89], "N1–Zr(s)": [2.28], "O2–Al(s)": [1.84], "O2–Zr(s)": [2.17]}, "own_bonds_Å": {"N1–O2": 1.72}, "bader_charge_e": -2.62, "bader_charges_e": {"N1": -1.52, "O2": -1.1}, "work_function_eV": {"clean": 4.21, "with_it": 4.26}, "d_band_centre_of_the_bonded_atoms_when_clean_eV": 1.24, "largest_move_of_a_slab_atom_Å": 0.26, "wavenumbers_cm-1": "505i 242 312 381 468 632", "structure_Å": "N1 0.00 0.00 0.02; O2 -1.63 0.09 0.57; Zr(s) -1.59 -0.83 -1.39; Al(s) 0.44 1.36 -1.21; Al(s) 0.99 -1.58 -0.12; Al(s) -2.20 1.78 0.13"}}, "run_times": ["a search for a fragment's poses with the learned potential PET-MAD (86 atoms): 162 s on 16 vCPUs (Intel Xeon).", "a search for a step's saddles with the learned potential PET-MAD (86 atoms): 1,739 s on 16 vCPUs (Intel Xeon).", "rev-vdW-DF2 search for a saddle and its ends in our DFT code, with the learned potential PET-MAD choosing the steps, 2 runs (86 atoms): 469 to 1,410 s each on 16 vCPUs (AMD EPYC, Intel Xeon).", "rev-vdW-DF2 relaxation of a slab in our DFT code (84 atoms): 34 s on 16 vCPUs (Intel Xeon).", "rev-vdW-DF2 single point on a slab in our DFT code, with a search for lower electronic states, 3 runs (84 to 86 atoms): 20 to 526 s each on 16 vCPUs (AMD EPYC, Intel Xeon).", "r²SCAN+rVV10 single point on a slab in our DFT code, with a search for lower electronic states, 2 runs (84 to 86 atoms): 74 to 233 s each on 16 vCPUs (AMD EPYC, Intel Xeon).", "optB88-vdW single point on a slab in our DFT code, with a search for lower electronic states, 2 runs (84 to 86 atoms): 32 to 95 s each on 16 vCPUs (AMD EPYC, Intel Xeon).", "RPBE single point on a slab in our DFT code, with a search for lower electronic states, 2 runs (84 to 86 atoms): 25 to 47 s each on 16 vCPUs (AMD EPYC, Intel Xeon).", "searches for saddles and their ends with a learned potential, and not DFT (86 atoms): 13 s on one shared H100.", "rev-vdW-DF2 force constants of an adsorbate by finite differences in our DFT code (86 atoms): 255 s on 16 vCPUs (Intel Xeon)."]}